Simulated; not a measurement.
{"formula": "HfZr2NiIr2Ga3", "space_group": "Amm2", "property": "Bader charges", "method": {"name": "r²SCAN, with Bader's analysis of the density", "program": "our DFT code", "known_error": "In our tests on over 100 crystals, our DFT code's and VASP's mean charges of an element differed by 0.01 e in the median, and by about 0.3 e at most, in perchlorates, where our DFT code's match a calculation with all the electrons."}, "notes": ["A Bader charge is not an oxidation state: in a salt it's usually smaller, and in an alloy it also counts how the atoms share the space.", "Our own script averages the atoms' charges, and gives any maximum of the density on a bond between two like atoms of a non-metal or metalloid to those atoms.", "Electrons between the atoms, as in an electride, count as an atom's unless the density has a maximum there.", "The values leave out spin–orbit coupling."], "structure": {"cell": {"a": 3.265, "b": 12.52, "c": 7.257}, "sites": [["Hf", "2a", 0, 0, 0], ["Zr", "4d", 0, 0.1955, 0.4146], ["Ni", "2a", 0, 0, 0.611], ["Ir", "4e", 0.5, 0.1654, 0.1093], ["Ga", "2b", 0.5, 0, 0.3497], ["Ga", "4e", 0.5, 0.1301, 0.741]], "relaxed_in": "r²SCAN", "starting_structure": "a calculated one from the Open Quantum Materials Database"}, "values": {"mean_charges_e": {"Hf": 1.73, "Zr": 1.68, "Ni": -0.89, "Ir": -1.93, "Ga": -0.11}, "mean_basin_volumes_Å3": {"Hf": 13.1, "Zr": 13.1, "Ni": 15.2, "Ir": 23.4, "Ga": 15.7}}, "ground_state": {"method": "r²SCAN", "program": "our DFT code", "energy_above_hull_meV_per_atom": 1, "magnetic_order": "none"}, "run_times": {"this_property": ["Our DFT code, r²SCAN single point with Bader charges (9 atoms, 600 k-points): 78 s on 4 vCPUs (AMD EPYC)."]}}